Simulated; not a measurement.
{"series": "A free film of a compound in the phase polar orthorhombic (Pca2₁) with (001) faces, 6 layers of cations thick, at its crystal's own lattice, with 1 × (3 O replaced by 2 N) on each face of the cell", "what_changes": "the compound", "about": "These values are gathered from the members' own records, and the series may have further members that aren't given here. A pair of members is compared in the methods that have both. The methods disagree on it if two put it in opposite orders, each by more than any stated margin, and it's otherwise too close to tell if one is within that margin. Signs are counted likewise. A percentage is null where the mean size is within the margin. Agreement between methods doesn't show that they're right.", "quantities": [{"quantity": "the film's energy over the compound's usual crystal, against free NH3 and H2O at 0 K, in meV per cation", "methods_and_checks": ["Single points, in VASP unless another code is named, on r²SCAN+rVV10 structures that the learned potential PET-MAD searched, at 0 K with static nuclei. One-shot HSE06 is HSE06's energy and levels on r²SCAN+rVV10's orbitals, without self-consistency. It hasn't been checked against measurements. A search with twice the effort, from another seed, found a lower form, by over 0.02 J/m², in 3 of 34 films with an ending or moved ions that keep their phase. The largest gain was 0.09 J/m², or 8% of their mean surface energy. The records give the forms so found, but a film with no such start may have missed as much."], "members": [{"member": "HfO2", "note": "It has left its phase, as it was cut.", "r²SCAN+rVV10": 1531.5, "r²SCAN": 1451.5, "PBEsol": 1326.3, "LDA": 1454.8, "one-shot HSE06": 1326.8, "HSE06": 1324.1}, {"member": "ZrO2", "note": "It has left its phase, as it was cut, and its middle fits the monoclinic (P2₁/c) crystal.", "r²SCAN+rVV10": 1463.1, "r²SCAN": 1388.7, "PBEsol": 1266.3, "LDA": 1396.6, "one-shot HSE06": 1281.1, "HSE06": 1281.6}, {"member": "Hf0.5Zr0.5O2", "note": "It has left its phase, as it was cut.", "r²SCAN+rVV10": 1493.0, "r²SCAN": 1415.6, "PBEsol": 1296.1, "LDA": 1426.1, "one-shot HSE06": 1301.2, "HSE06": 1300.4}], "agreement": {"margin": 3.0, "all methods": {"on_each_member's_sign": {"agree": 3, "disagree": 0}, "on_each_pair's_order": {"agree": 3, "disagree": 0}}, "r²SCAN against r²SCAN+rVV10": {"on_each_member's_sign": {"agree": 3, "disagree": 0}, "on_each_pair's_order": {"agree": 3, "disagree": 0}, "mean_difference": -77.3, "mean_absolute_difference_as_percent_of_the_mean_size": 5.2, "mean_absolute_difference_in_changes_between_members_as_percent_of_their_mean_size": 8.2}, "PBEsol against r²SCAN+rVV10": {"on_each_member's_sign": {"agree": 3, "disagree": 0}, "on_each_pair's_order": {"agree": 3, "disagree": 0}, "mean_difference": -200.0, "mean_absolute_difference_as_percent_of_the_mean_size": 13.3, "mean_absolute_difference_in_changes_between_members_as_percent_of_their_mean_size": 12.3}, "LDA against r²SCAN+rVV10": {"on_each_member's_sign": {"agree": 3, "disagree": 0}, "on_each_pair's_order": {"agree": 3, "disagree": 0}, "mean_difference": -70.0, "mean_absolute_difference_as_percent_of_the_mean_size": 4.7, "mean_absolute_difference_in_changes_between_members_as_percent_of_their_mean_size": 14.9}, "one-shot HSE06 against r²SCAN+rVV10": {"on_each_member's_sign": {"agree": 3, "disagree": 0}, "on_each_pair's_order": {"agree": 3, "disagree": 0}, "mean_difference": -193.0, "mean_absolute_difference_as_percent_of_the_mean_size": 12.9, "mean_absolute_difference_in_changes_between_members_as_percent_of_their_mean_size": 33.2}, "HSE06 against r²SCAN+rVV10": {"on_each_member's_sign": {"agree": 3, "disagree": 0}, "on_each_pair's_order": {"agree": 3, "disagree": 0}, "mean_difference": -194.0, "mean_absolute_difference_as_percent_of_the_mean_size": 13.0, "mean_absolute_difference_in_changes_between_members_as_percent_of_their_mean_size": 37.9}}}, {"quantity": "the film's gap, in eV", "methods_and_checks": ["Single points, in VASP unless another code is named, on r²SCAN+rVV10 structures that the learned potential PET-MAD searched, at 0 K with static nuclei. One-shot HSE06 is HSE06's energy and levels on r²SCAN+rVV10's orbitals, without self-consistency. The crystals' ionisation energies in HSE06, one-shot or self-consistent, against 9 from photoemission on oxides and GaN: 7% off on average (our mark is 10%), and 3 are too large in size; the changes between them are 71% off (mark 50%), and 24 of 27 go the right way. This missed our marks. A search with twice the effort, from another seed, found a lower form, by over 0.02 J/m², in 3 of 34 films with an ending or moved ions that keep their phase. The largest gain was 0.09 J/m², or 8% of their mean surface energy. The records give the forms so found, but a film with no such start may have missed as much. One-shot gaps are wider than self-consistent ones by 10% in TiO2, 32% in CeO2, and within 5% of them in our other compounds that had both."], "members": [{"member": "HfO2", "note": "It has left its phase, as it was cut.", "r²SCAN+rVV10": 3.0, "one-shot HSE06": 3.91, "HSE06": 3.83}, {"member": "ZrO2", "note": "It has left its phase, as it was cut, and its middle fits the monoclinic (P2₁/c) crystal.", "r²SCAN+rVV10": 2.59, "one-shot HSE06": 3.55, "HSE06": 3.43}, {"member": "Hf0.5Zr0.5O2", "note": "It has left its phase, as it was cut.", "r²SCAN+rVV10": 2.86, "one-shot HSE06": 3.78, "HSE06": 3.69}], "agreement": {"margin": 0.05, "all methods": {"on_each_member's_sign": {"agree": 3, "disagree": 0}, "on_each_pair's_order": {"agree": 3, "disagree": 0}}, "one-shot HSE06 against r²SCAN+rVV10": {"on_each_member's_sign": {"agree": 3, "disagree": 0}, "on_each_pair's_order": {"agree": 3, "disagree": 0}, "mean_difference": 0.93, "mean_absolute_difference_as_percent_of_the_mean_size": 33.0, "mean_absolute_difference_in_changes_between_members_as_percent_of_their_mean_size": 12.2}, "HSE06 against r²SCAN+rVV10": {"on_each_member's_sign": {"agree": 3, "disagree": 0}, "on_each_pair's_order": {"agree": 3, "disagree": 0}, "mean_difference": 0.833, "mean_absolute_difference_as_percent_of_the_mean_size": 29.6, "mean_absolute_difference_in_changes_between_members_as_percent_of_their_mean_size": 2.4}}}, {"quantity": "the vacuum's level beside the polarisation's negative face, over that beside its positive one, in eV", "methods_and_checks": ["Single points, in VASP unless another code is named, on r²SCAN+rVV10 structures that the learned potential PET-MAD searched, at 0 K with static nuclei. One-shot HSE06 is HSE06's energy and levels on r²SCAN+rVV10's orbitals, without self-consistency. It hasn't been checked against measurements. A search with twice the effort, from another seed, found a lower form, by over 0.02 J/m², in 3 of 34 films with an ending or moved ions that keep their phase. The largest gain was 0.09 J/m², or 8% of their mean surface energy. The records give the forms so found, but a film with no such start may have missed as much."], "members": [{"member": "HfO2", "note": "It has left its phase, as it was cut.", "r²SCAN+rVV10": -1.38, "r²SCAN": -1.39, "PBEsol": -1.31, "LDA": -1.3}, {"member": "ZrO2", "note": "It has left its phase, as it was cut, and its middle fits the monoclinic (P2₁/c) crystal.", "r²SCAN+rVV10": -0.52, "r²SCAN": -0.52, "PBEsol": -0.47, "LDA": -0.47}, {"member": "Hf0.5Zr0.5O2", "note": "It has left its phase, as it was cut.", "r²SCAN+rVV10": -1.45, "r²SCAN": -1.46, "PBEsol": -1.38, "LDA": -1.36}], "agreement": {"margin": 0.05, "all methods": {"on_each_member's_sign": {"agree": 3, "disagree": 0}, "on_each_pair's_order": {"agree": 3, "disagree": 0}}, "r²SCAN against r²SCAN+rVV10": {"on_each_member's_sign": {"agree": 3, "disagree": 0}, "on_each_pair's_order": {"agree": 3, "disagree": 0}, "mean_difference": -0.00667, "mean_absolute_difference_as_percent_of_the_mean_size": 0.6, "mean_absolute_difference_in_changes_between_members_as_percent_of_their_mean_size": 1.1}, "PBEsol against r²SCAN+rVV10": {"on_each_member's_sign": {"agree": 3, "disagree": 0}, "on_each_pair's_order": {"agree": 3, "disagree": 0}, "mean_difference": 0.0633, "mean_absolute_difference_as_percent_of_the_mean_size": 5.7, "mean_absolute_difference_in_changes_between_members_as_percent_of_their_mean_size": 2.2}, "LDA against r²SCAN+rVV10": {"on_each_member's_sign": {"agree": 3, "disagree": 0}, "on_each_pair's_order": {"agree": 3, "disagree": 0}, "mean_difference": 0.0733, "mean_absolute_difference_as_percent_of_the_mean_size": 6.6, "mean_absolute_difference_in_changes_between_members_as_percent_of_their_mean_size": 4.3}}}]}